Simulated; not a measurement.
{"series": "Displacing an atom X, bonded to 4 A, in crystals AX of the zinc blende structure, with the kick's direction fixed (random direction 5, along [0.75 0.4 1], 54° from pointing at a bonded neighbour)", "what_changes": "the crystal", "about": "These values are gathered from the members' own records, and the series may have further members that aren't given here. A pair of members is compared in the methods that have both. The methods disagree on it if two put it in opposite orders, each by more than any stated margin, and it's otherwise too close to tell if one is within that margin. Signs are counted likewise. A percentage is null where the mean size is within the margin. Agreement between methods doesn't show that they're right.", "quantities": [{"quantity": "the threshold displacement energy for any lasting damage, in eV", "methods_and_checks": ["Molecular dynamics in r²SCAN, in VASP, from rest, in cells of about 140 to 200 atoms. The damage may be among any of the crystal's elements, and not only the struck one. In tetrahedral semiconductors this method passed its check against measurements. It sets r²SCAN's least threshold for a vacancy and an interstitial, over 10 to 16 directions, against one study's least threshold for each atom, as measured by irradiation with electrons: Si in Si, 10.4 against 12.9 eV (−19%, Loferski and Rappaport, Phys. Rev. 111, 432 (1958)); Ge in Ge, 9.52 against 14.5 eV (−34%, Loferski and Rappaport, Phys. Rev. 111, 432 (1958)); C in diamond, 31.1 against 35 eV (−11%, Phys. Rev. B 14, 3690 (1976)); C in SiC (3C), 18 against 21 eV (−14%, Limoge, C. R. Physique 9, 370 (2008)); As in GaAs, 10.4 against 10 eV (+4%, Barry et al., IEEE Trans. Nucl. Sci. 37, 1726 (1990)); P in InP, 10.4 against 8 eV (+30%, Massarani and Bourgoin, Phys. Rev. B 34, 2470 (1986)); Ga in GaN, 23.7 against 19 eV (+25%, IEEE Trans. Nucl. Sci. (2002)). The median error is 19%, against a pass mark of 25%. Of the 13 pairs whose measured values differ by a factor of 1.5 or more, 11 are in the right order, against a mark of 80%, and the error in their log ratios is 32% of those ratios' size, against a mark of 50%. Our rule for an empty site was changed after InP's first results had been seen. That is 7 of the 14 atoms that were planned, and the rest were left out for their cost and their little use in chips. Indium in InP wasn't among them, as its two measurements disagree (3 to 4 eV, and 6.7), but our 10.4 eV is at least 55% over both, and with 6.7 the pairs' order would just miss its mark. Our damage may be among any element and has to last only a picosecond or less, whereas a measurement is put down to one element, and sees only defects that last far longer."], "members": [{"member": "As in AlAs", "r²SCAN": 16.4}, {"member": "As in GaAs", "r²SCAN": 13.7}, {"member": "C in SiC", "r²SCAN": 26.0}, {"member": "Ge in SiGe", "note": "The site that is emptied is one of Si. This ordered crystal stands in for the alloy in chips, which is random. At 24.8 eV the interstitial went so far that it ends nearer a periodic image of its vacancy than the vacancy itself.", "r²SCAN": 23.7}, {"member": "N in BN", "r²SCAN": 31.1, "PBEsol": 28.4}, {"member": "P in GaP", "note": "The damage at 14.3 eV lies in a narrow window, since the next stronger kick that was tried, 17.2 eV, left none.", "r²SCAN": 13.7}, {"member": "P in InP", "note": "At 10.9 eV the total energy drifted by -0.5 eV, or 5% of the kick. At 11.9 eV a site of P is filled only by an atom of In that is 0.51 bonds from it, and could also be called empty, so the threshold for a vacancy may rest on our rule for an empty site.", "r²SCAN": 10.4}, {"member": "Sb in AlSb", "note": "At 20.6 eV a site would count as empty if an atom could fill one only from 0.05 bonds nearer, so the threshold for a vacancy may rest on our rule for an empty site.", "r²SCAN": 15.0}, {"member": "Sb in GaSb", "r²SCAN": 12.5}]}, {"quantity": "the threshold displacement energy for a vacancy and an interstitial, in eV", "methods_and_checks": ["Molecular dynamics in r²SCAN, in VASP, from rest, in cells of about 140 to 200 atoms. The damage may be among any of the crystal's elements, and not only the struck one. In tetrahedral semiconductors this method passed its check against measurements. It sets r²SCAN's least threshold for a vacancy and an interstitial, over 10 to 16 directions, against one study's least threshold for each atom, as measured by irradiation with electrons: Si in Si, 10.4 against 12.9 eV (−19%, Loferski and Rappaport, Phys. Rev. 111, 432 (1958)); Ge in Ge, 9.52 against 14.5 eV (−34%, Loferski and Rappaport, Phys. Rev. 111, 432 (1958)); C in diamond, 31.1 against 35 eV (−11%, Phys. Rev. B 14, 3690 (1976)); C in SiC (3C), 18 against 21 eV (−14%, Limoge, C. R. Physique 9, 370 (2008)); As in GaAs, 10.4 against 10 eV (+4%, Barry et al., IEEE Trans. Nucl. Sci. 37, 1726 (1990)); P in InP, 10.4 against 8 eV (+30%, Massarani and Bourgoin, Phys. Rev. B 34, 2470 (1986)); Ga in GaN, 23.7 against 19 eV (+25%, IEEE Trans. Nucl. Sci. (2002)). The median error is 19%, against a pass mark of 25%. Of the 13 pairs whose measured values differ by a factor of 1.5 or more, 11 are in the right order, against a mark of 80%, and the error in their log ratios is 32% of those ratios' size, against a mark of 50%. Our rule for an empty site was changed after InP's first results had been seen. That is 7 of the 14 atoms that were planned, and the rest were left out for their cost and their little use in chips. Indium in InP wasn't among them, as its two measurements disagree (3 to 4 eV, and 6.7), but our 10.4 eV is at least 55% over both, and with 6.7 the pairs' order would just miss its mark. Our damage may be among any element and has to last only a picosecond or less, whereas a measurement is put down to one element, and sees only defects that last far longer."], "members": [{"member": "As in AlAs", "r²SCAN": 16.4}, {"member": "As in GaAs", "r²SCAN": 15.0}, {"member": "C in SiC", "r²SCAN": 26.0}, {"member": "Ge in SiGe", "note": "The site that is emptied is one of Si. This ordered crystal stands in for the alloy in chips, which is random. At 24.8 eV the interstitial went so far that it ends nearer a periodic image of its vacancy than the vacancy itself.", "r²SCAN": 23.7}, {"member": "N in BN", "r²SCAN": 31.1}, {"member": "P in GaP", "note": "The damage at 14.3 eV lies in a narrow window, since the next stronger kick that was tried, 17.2 eV, left none.", "r²SCAN": 18.0}, {"member": "P in InP", "note": "At 10.9 eV the total energy drifted by -0.5 eV, or 5% of the kick. At 11.9 eV a site of P is filled only by an atom of In that is 0.51 bonds from it, and could also be called empty, so the threshold for a vacancy may rest on our rule for an empty site.", "r²SCAN": 13.7}, {"member": "Sb in AlSb", "note": "At 20.6 eV a site would count as empty if an atom could fill one only from 0.05 bonds nearer, so the threshold for a vacancy may rest on our rule for an empty site.", "r²SCAN": 31.1}, {"member": "Sb in GaSb", "r²SCAN": 13.7}]}, {"quantity": "the energy stored in the relaxed damage that the weakest damaging kick leaves, in eV", "methods_and_checks": ["Single points in VASP, without spin, on the damage that r²SCAN's molecular dynamics left, relaxed in r²SCAN. The members' damage may be of different kinds. These energies haven't been checked against measurements."], "members": [{"member": "As in AlAs", "r²SCAN": 7.93, "PBEsol": 6.62, "RPBE": 6.89, "HSE06": 7.79}, {"member": "As in GaAs", "r²SCAN": 2.65, "PBEsol": 2.29, "RPBE": 2.4, "HSE06": 2.72}, {"member": "C in SiC", "r²SCAN": 11.53, "PBEsol": 10.52, "RPBE": 10.82, "HSE06": 11.54}, {"member": "Ge in SiGe", "note": "The site that is emptied is one of Si. This ordered crystal stands in for the alloy in chips, which is random. At 24.8 eV the interstitial went so far that it ends nearer a periodic image of its vacancy than the vacancy itself.", "r²SCAN": 6.66, "PBEsol": 5.16, "RPBE": 5.3, "HSE06": 6.9}, {"member": "N in BN", "r²SCAN": 14.64, "PBEsol": 13.97, "RPBE": 14.39, "HSE06": 14.52}, {"member": "P in GaP", "note": "The damage at 14.3 eV lies in a narrow window, since the next stronger kick that was tried, 17.2 eV, left none.", "r²SCAN": 3.68, "PBEsol": 3.21, "RPBE": 3.35, "HSE06": 3.7}, {"member": "P in InP", "note": "At 10.9 eV the total energy drifted by -0.5 eV, or 5% of the kick. At 11.9 eV a site of P is filled only by an atom of In that is 0.51 bonds from it, and could also be called empty, so the threshold for a vacancy may rest on our rule for an empty site.", "r²SCAN": 3.16, "PBEsol": 2.78, "RPBE": 2.88, "HSE06": 3.22}, {"member": "Sb in AlSb", "note": "At 20.6 eV a site would count as empty if an atom could fill one only from 0.05 bonds nearer, so the threshold for a vacancy may rest on our rule for an empty site.", "r²SCAN": 3.76, "PBEsol": 3.23, "RPBE": 3.34, "HSE06": 3.84}, {"member": "Sb in GaSb", "r²SCAN": 1.4, "PBEsol": 1.22, "RPBE": 1.26, "HSE06": 1.55}], "agreement": {"margin": 0.2, "all methods": {"on_each_member's_sign": {"agree": 9, "disagree": 0}, "on_each_pair's_order": {"agree": 35, "disagree": 0, "too_close_to_tell": 1}}, "PBEsol against r²SCAN": {"on_each_member's_sign": {"agree": 9, "disagree": 0}, "on_each_pair's_order": {"agree": 35, "disagree": 0, "too_close_to_tell": 1}, "mean_difference": -0.712, "mean_absolute_difference_as_percent_of_the_mean_size": 11.6, "mean_absolute_difference_in_changes_between_members_as_percent_of_their_mean_size": 10.4}, "RPBE against r²SCAN": {"on_each_member's_sign": {"agree": 9, "disagree": 0}, "on_each_pair's_order": {"agree": 35, "disagree": 0, "too_close_to_tell": 1}, "mean_difference": -0.531, "mean_absolute_difference_as_percent_of_the_mean_size": 8.6, "mean_absolute_difference_in_changes_between_members_as_percent_of_their_mean_size": 9.0}, "HSE06 against r²SCAN": {"on_each_member's_sign": {"agree": 9, "disagree": 0}, "on_each_pair's_order": {"agree": 35, "disagree": 0, "too_close_to_tell": 1}, "mean_difference": 0.0411, "mean_absolute_difference_as_percent_of_the_mean_size": 1.6, "mean_absolute_difference_in_changes_between_members_as_percent_of_their_mean_size": 2.7}}}]}